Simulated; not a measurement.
{"formula": "HoHO", "space_group": "F-43m", "property": "electronic permittivity and Born charges", "method": {"name": "HSE06 perturbation theory, with the ions held, on the structure from r²SCAN", "program": "our DFT code", "known_error": "In our tests of HSE06 on 19 crystals without moments, the electronic permittivity was typically 2% from the measured one, and at worst 35% too low, but no tested crystal was molecular or hydrogen-bonded or had 4f in the core."}, "notes": ["The indices and the reflectance, at normal incidence, hold well below the gap and above the vibrations, and the polarisability is by Clausius and Mossotti's relation.", "The structure's stability wasn't tested in HSE06.", "The remaining notes are on the crystal's structure and ground state.", "Ho is calculated as trivalent, with its 4f electrons held in the core, so their moment and levels are left out. Its PAW file is pslibrary's, regenerated with an added f projector that was set by agreement with VASP.", "The gap in r²SCAN is usually too narrow, but the 4f levels that are left out, above all Pr's and Tb's, can really lie inside a wide gap, and make the real one narrower still."], "structure": {"cell": {"a": 5.232}, "sites": [["Ho", "4a", 0, 0, 0], ["O", "4c", 0.25, 0.25, 0.25], ["H", "4d", 0.75, 0.75, 0.75]], "relaxed_in": "r²SCAN", "starting_structure": "a calculated one from the Open Quantum Materials Database"}, "values": {"electronic_permittivity": 4.23, "refractive_index": 2.06, "principal_refractive_indices": [2.056, 2.056, 2.056], "birefringence": 0.0, "reflectance_below_the_gap": 0.119, "electronic_polarisability_Å3_per_formula_unit": 4.43, "electronic_permittivity_tensor": [[4.23, 0, 0], [0, 4.23, 0], [0, 0, 4.23]], "born_charges_e": [{"site": "Ho", "mean": 3.67}, {"site": "O", "mean": -2.73}, {"site": "H", "mean": -0.95}]}, "ground_state": {"method": "r²SCAN", "program": "our DFT code", "energy_above_hull_meV_per_atom": 0, "magnetic_order_without_4f_moments": "none"}, "run_times": {"this_property": ["Our DFT code, HSE06 single point (3 atoms, 4×4×4 k-mesh): 5 s on 16 vCPUs (AMD EPYC).", "Our DFT code, HSE06 DFPT permittivity and Born charges with their ground state (3 atoms, 4×4×4 k-mesh, 4×4×4 k-mesh for the field's response in a reduced basis, 8×8×8 k-mesh for the sum of the electric susceptibility, 4×4×4 k-mesh for the exact exchange in that response): 45 s on 16 vCPUs (AMD EPYC).", "Together these used 13 vCPU-minutes."]}}